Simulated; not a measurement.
{"formula": "C15H10BrFO2S", "space_group": "P-1", "property": "effective masses", "method": {"name": "r²SCAN+rVV10 without spin–orbit coupling or phonons, as the bare bands' conductivity masses, averaged over each edge's carriers at 300 K", "program": "The DFT code and BoltzTraP2 26.3.1"}, "notes": ["A carrier's mass is the harmonic mean over directions.", "The distance to the next band is the least at one k-point, among the states within 0.1 eV of the edge.", "A density-of-states mass gives the effective density of states at 300 K, and can lie under the conductivity mass where a band isn't parabolic.", "Coordinates of k are in the reciprocal axes of the conventional cell.", "The remaining notes are on the crystal's structure and ground state.", "In a crystal of molecules, the gap in r²SCAN+rVV10 was typically 35 to 45% narrower than by G₀W₀ in our tests."], "structure": {"cell": {"a": 7.866, "b": 8.063, "c": 10.806, "alpha": 92.9, "beta": 94.97, "gamma": 110.47}, "sites": [["C", "2i", 0.0114, 0.264, 0.4704], ["C", "2i", 0.025, 0.2488, 0.2419], ["C", "2i", 0.0387, 0.8376, 0.8763], ["C", "2i", 0.0578, 0.8239, 0.6534], ["C", "2i", 0.0617, 0.7321, 0.4189], ["C", "2i", 0.0853, 0.3768, 0.6714], ["C", "2i", 0.1036, 0.4293, 0.7985], ["C", "2i", 0.1857, 0.9983, 0.8931], ["C", "2i", 0.2011, 0.9874, 0.6743], ["C", "2i", 0.2387, 0.4335, 0.606], ["C", "2i", 0.267, 0.0757, 0.7909], ["C", "2i", 0.2761, 0.5358, 0.8523], ["C", "2i", 0.2999, 0.9861, 0.3012], ["C", "2i", 0.4106, 0.5413, 0.6591], ["C", "2i", 0.4278, 0.5927, 0.7855], ["H", "2i", -0.0117, 0.391, 0.8523], ["H", "2i", 0.0247, 0.2231, 0.0441], ["H", "2i", 0.1371, 0.3757, 0.2552], ["H", "2i", 0.1954, 0.9339, 0.2217], ["H", "2i", 0.2376, 0.0644, 0.9857], ["H", "2i", 0.2758, 0.0899, 0.3572], ["H", "2i", 0.3786, 0.2025, 0.7991], ["H", "2i", 0.4357, 0.0356, 0.2703], ["H", "2i", 0.4402, 0.326, 0.1668], ["H", "2i", 0.4727, 0.4201, 0.3934], ["O", "2i", 0.1941, 0.3648, 0.4847], ["O", "2i", 0.3173, 0.6675, 0.3068], ["S", "2i", 0.2963, 0.8064, 0.3954], ["Br", "2i", 0.3087, 0.6063, 0.026], ["F", "2i", 0.2761, 0.068, 0.5754]], "relaxed_in": "r²SCAN+rVV10", "starting_structure": "a measured one from the Crystallography Open Database"}, "values": {"electron_mass_mₑ": 3.8, "electron_masses_by_direction_mₑ": {"at 27° from [111]": 2.4, "at 5° from [1−11]": 3.5, "at 25° from [10−1]": 12}, "electron_density_of_states_mass_mₑ": 3.2, "effective_density_of_conduction_states_at_300_K_per_cm3": 1.5e+20, "conduction_bottom_at": "zone-boundary point k = (0, 0.5, 0)", "distance_to_the_next_conduction_band_eV": 0.19, "hole_mass_mₑ": 6.3, "hole_masses_by_direction_mₑ": {"at 16° from [111]": 3.6, "at 27° from [11−1]": 8.1, "at 16° from [1−1−1]": 14}, "hole_density_of_states_mass_mₑ": 6.4, "effective_density_of_valence_states_at_300_K_per_cm3": 4e+20, "valence_top_at": "near k = (−0.26, 0.26, 0.26)", "distance_to_the_next_valence_band_eV": 0.01}, "ground_state": {"method": "r²SCAN+rVV10", "program": "dft", "energy_above_hull_meV_per_atom": 273, "magnetic_order": "none"}, "notes_on_the_results": {"on_the_method": {"known_error": "We have no test on crystals of molecules or on bands as narrow as its electrons' and holes', whose masses depend strongly on the functional, and whose real carriers often hop as small polarons."}}, "run_times": {"this_property": ["r²SCAN+rVV10 single point with band energies, 6 runs (60 atoms, 18 k-points): from 17 s (bands at 1 k-point) to 2.2 min (bands at 320 k-points) on 16 vCPUs, summing to 4.7 min.", "BoltzTraP2, band interpolation and Boltzmann transport (60 atoms, 6 bands, 370 irreducible k-points): 3 s on 4 vCPUs (Intel Xeon).", "Together these used 75 vCPU-minutes."]}}